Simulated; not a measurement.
{"formula": "NiCu3", "space_group": "C2/m", "property": "plasma frequency and Fermi velocity", "method": {"name": "r²SCAN", "program": "The DFT code and BoltzTraP2 26.3.1", "known_error": "In our tests on 28 metals, its plasma frequencies missed the measured ones by 13% in the median and were mostly too high, most of all in the magnets Fe and FeSn, at 1.7 and 2.6 times the measured."}, "notes": ["BoltzTraP2 interpolated the bands from 3988 irreducible k-points. The sums over the Fermi surface are at 300 K, without spin–orbit coupling. The plasma frequency is Drude's, unscreened. All electrons are taken to have one mean free path λ, which isn't calculated. Correlations that make electrons heavier are left out."], "structure": {"cell": {"a": 8.308, "b": 2.51, "c": 4.335, "beta": 100.17}, "sites": [["Ni", "2a", 0, 0, 0], ["Cu", "2d", 0, 0.5, 0.5], ["Cu", "4i", 0.2516, 0, 0.7526]], "relaxed_in": "r²SCAN", "starting_structure": "a calculated one from the Alexandria database"}, "values": {"plasma_frequency_eV": 6.21, "rms_fermi_velocity_1e5_m_per_s": 5.83, "resistivity_times_mean_free_path_1e-16_ohm_m2": 7.71, "lowest_plasma_frequency_eV": 5.97, "highest_plasma_frequency_eV": 6.4, "resistivity_times_mean_free_path_along_best_axis_1e-16_ohm_m2": 6.86, "resistivity_times_mean_free_path_along_worst_axis_1e-16_ohm_m2": 8.75}, "ground_state": {"method": "r²SCAN", "program": "dft", "energy_above_hull_meV_per_atom": 26, "magnetic_order": "none"}, "notes_on_the_results": {"notes": ["The plasma frequency is 6.40 eV at 5° from the normal to the bc plane, 6.27 along b and 5.97 at 5° from c, with a root mean square of 6.21. On their own k-mesh, these sums have 0.48 states per eV and atom at the Fermi level.", "The resistivity times λ is 6.86 × 10⁻¹⁶ Ω m² along b, 7.76 at 4° from a and 8.75 at 4° from the normal to the ab plane, with a harmonic mean of 7.71."]}, "run_times": {"this_property": ["r²SCAN single point with band energies, 3 runs (4 atoms, 1,024 k-points): from 15 s (bands at 320 k-points) to 21 s (bands at 467 k-points) on 4 vCPUs (AMD EPYC), summing to 55 s.", "r²SCAN single point with band energies, 4 runs (4 atoms, 1,024 k-points): from 7 s to 10 s (both of those: bands at 1,329 k-points) on 16 vCPUs (AMD EPYC), summing to 36 s.", "BoltzTraP2, band interpolation and Boltzmann transport, 2 runs (4 atoms, 5 bands): 15 s (467 irreducible k-points) and 21 s (1,352 irreducible k-points) on 4 vCPUs (AMD EPYC).", "BoltzTraP2, band interpolation and Boltzmann transport (4 atoms, 5 bands, 3,988 irreducible k-points): 49 s on 32 vCPUs (Intel Xeon).", "Together these used 42 vCPU-minutes."]}}